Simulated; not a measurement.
{"material": "amorphous SiO₂/largely crystalline HfO₂ with an oxide layer of 75% La and 25% Sn", "family": "dipole layers between amorphous silica and largely crystalline hafnia", "design": {"dopant": "Sn", "codopant": "La", "share": 75}, "added_cations_1e14_per_cm2": {"La": 5.44, "Sn": 1.81}, "method": "Learned potentials made this structure. NEP89 quenched the two films, and PET-MAD relaxed them, and then, with every mass set to 25 u, melted the middle of the stack at 5000 K, held it at 3200 K for 4.5 ps, cooled it to 1400 K in 9 ps and then to 100 K, and relaxed it. r²SCAN at 500 eV (PAW, Γ point, dipole correction) then relaxed it for up to 12 steps, towards 0.12 eV/Å. Atoms tagged 0 stayed where the potentials put them, and those tagged 2 moved as one body. The undoped stacks' and crystalline oxides' values were calculated beforehand in the DFT code, with the same PAW files. A threshold shift is the vacuum step of a blank, which is the same stack with a layer of HfO₂, less this stack's.", "check_against_measurements": "This method missed its check: for six elements, differences between mean shifts were 0.32 V off, where 0.25 was allowed and predicting no change gives 0.44. That supports a large change's direction, and not its size. The other quantities are unchecked. No measured shift was compared for Sn.", "limits": "There is no silicon channel, gate metal or fixed charge, and the layer was put at the interface by hand. The potentials have no explicit long-range electrostatics. PET-MAD's energies favour large dipoles more than r²SCAN's do, so it probably exaggerates differences between layers. The slab's free faces can set its gap. The melt's height is fixed by an assumed volume for each oxide, which the added thickness mostly repeats.", "note": "This is one small glass. Its step scatters from glass to glass by 0.6 to 1.2 V, depending on the layer, so only the mean of many is a prediction. A state's shares are as the DFT code divides it among the atoms, and another division would give other shares.", "zero_of_the_shifts": "The blank only adds HfO₂ to HfO₂, which should shift nothing, yet its vacuum step lies 0.26 ± 0.05 V from that of the stack with no layer, for an unknown cause. So the zero of these shifts is unsure by about that much, and those from the blank were mostly more negative than the measured ones.", "threshold_shift_of_all_cells_V": {"mean": -0.511, "standard_error": 0.065, "cells": 123, "mean_from_the_stack_with_no_layer": -0.237}, "r2SCAN": {"vacuum_step_hafnia_less_silica_eV": -0.421, "slab_gap_eV": 3.391, "highest_filled_state_shares": {"O": 0.94, "Si": 0.0, "Hf": 0.03, "La": 0.02, "Sn": 0.0}, "lowest_empty_state_shares": {"O": 0.56, "Si": 0.03, "Hf": 0.04, "La": 0.04, "Sn": 0.32}, "threshold_shift_V": -0.874, "largest_force_left_eV_per_angstrom": 0.105, "dopants": {"La": {"effective_coordination_number": 5.41, "oxygen_bond_angstrom": 2.396, "share_of_its_oxygens_on_Si": 0.39, "share_of_its_oxygens_on_Hf": 0.57}, "Sn": {"effective_coordination_number": 4.36, "oxygen_bond_angstrom": 1.99, "share_of_its_oxygens_on_Si": 0.44, "share_of_its_oxygens_on_Hf": 0.56}}, "Si_O_Si_bridges": 42, "oxygens_on_one_Si": 12, "O_O_bonds": 0}, "structure_from_the_learned_potentials": {"cell_angstrom": [10.5, 10.5, 30.0], "elements": "O O Si O O O O Si O O O Si O O O Si O Si Si O O O O O O O Si O Si Si O O O Si O O Si O Si O Si O O O O Si O O Si O Si O O O O Si O O Si O O Si Si O O Si Si O Si Si O O O O Hf O O O O O O O O O Hf Hf O Hf Hf O O Hf O Hf O O O Hf O Hf Hf O O O O O O Hf Hf O O O Hf Hf O O Hf O Hf O O Hf O O O Hf O O O O Hf Hf O Hf O O O Hf O O O O Hf Hf O O La Sn O O La O O O O O O La La La O O O Sn La", "tags": "100010011000011001001011001001101010111110011001111100111000010011110011221211122212221211122112112121212221221112121211222212211112221121112121111111111111111111111", "positions_angstrom": [[6.412, 8.896, 10.19], [10.329, 9.98, 5.703], [3.38, 1.358, 6.406], [6.757, 5.049, 8.6], [0.569, 9.926, 10.316], [6.169, 8.656, 5.903], [4.841, 9.188, 8.085], [3.44, 0.483, 11.552], [3.946, 2.407, 14.662], [3.032, 5.545, 5.478], [8.821, 7.913, 5.779], [7.364, 7.682, 6.446], [7.902, 3.769, 6.631], [8.396, 7.091, 10.483], [7.567, 9.234, 16.175], [0.332, 0.782, 6.521], [10.494, 8.426, 7.811], [4.396, 2.043, 9.3], [10.331, 9.633, 8.9], [9.469, 2.91, 8.627], [9.356, 4.509, 10.974], [4.723, 3.605, 9.227], [5.144, 6.053, 10.436], [5.608, 0.906, 9.386], [10.488, 4.592, 6.923], [1.016, 7.548, 5.512], [10.227, 3.537, 9.942], [3.54, 8.05, 6.14], [9.413, 3.357, 7.066], [6.504, 4.368, 12.662], [3.146, 0.06, 15.206], [0.295, 0.471, 8.125], [0.341, 2.238, 10.714], [10.304, 8.426, 6.181], [8.993, 3.959, 15.483], [1.853, 0.997, 6.086], [0.509, 0.718, 11.321], [6.365, 3.82, 11.139], [6.37, 9.263, 15.111], [8.551, 1.467, 14.752], [9.928, 0.861, 14.008], [9.912, 2.078, 6.199], [6.963, 6.157, 6.143], [7.094, 3.291, 13.696], [0.873, 4.563, 9.399], [3.625, 4.202, 6.244], [1.872, 6.428, 7.643], [2.226, 4.508, 12.956], [7.803, 8.275, 9.537], [4.022, 9.71, 10.642], [5.744, 4.702, 9.86], [3.529, 1.804, 10.638], [3.558, 1.579, 8.013], [3.666, 2.724, 5.554], [3.555, 8.126, 13.395], [5.223, 9.827, 9.51], [1.924, 0.478, 12.083], [4.324, 0.111, 5.939], [2.386, 6.914, 6.16], [5.187, 4.408, 6.611], [7.48, 7.823, 8.046], [8.852, 5.978, 11.613], [4.714, 9.126, 6.484], [2.556, 3.998, 7.467], [9.858, 6.445, 12.754], [4.36, 0.846, 14.404], [7.821, 2.936, 15.141], [0.624, 1.906, 14.325], [6.7, 4.818, 6.988], [1.29, 4.928, 7.879], [2.4, 7.992, 16.914], [8.792, 9.535, 9.412], [6.414, 5.638, 24.458], [1.164, 8.392, 22.697], [3.308, 3.197, 19.13], [1.155, 5.664, 22.506], [8.334, 7.043, 18.679], [6.8, 2.812, 16.407], [10.097, 1.618, 20.112], [4.668, 8.394, 22.686], [4.666, 0.418, 22.5], [6.414, 0.388, 24.453], [7.455, 5.694, 12.458], [2.911, 5.639, 24.452], [9.916, 9.512, 22.995], [8.162, 1.675, 24.09], [7.851, 1.8, 18.852], [8.162, 6.924, 24.088], [1.136, 0.394, 20.431], [2.956, 4.438, 20.832], [1.647, 4.466, 18.537], [4.664, 1.676, 24.084], [4.662, 3.142, 22.695], [4.546, 0.412, 20.355], [2.9, 9.649, 20.876], [9.913, 8.076, 24.522], [6.409, 4.523, 20.872], [8.31, 0.503, 20.374], [6.411, 8.079, 24.509], [4.746, 5.868, 20.334], [4.663, 6.928, 24.079], [5.161, 2.096, 19.502], [6.411, 2.829, 24.519], [6.421, 10.141, 20.756], [1.159, 3.139, 22.694], [9.911, 5.634, 24.458], [8.169, 8.388, 22.697], [1.857, 5.903, 16.889], [9.909, 4.258, 22.988], [9.91, 2.827, 24.515], [1.137, 9.601, 18.925], [2.018, 3.937, 15.738], [8.083, 5.829, 20.332], [2.91, 4.26, 22.988], [5.184, 5.055, 13.323], [2.917, 8.078, 24.509], [2.866, 8.34, 19.069], [9.917, 0.386, 24.466], [2.066, 1.886, 15.991], [7.919, 4.517, 18.71], [2.911, 2.828, 24.514], [2.916, 9.511, 22.984], [8.169, 0.413, 22.51], [4.665, 5.664, 22.502], [1.132, 6.913, 18.659], [1.162, 1.675, 24.086], [2.918, 0.387, 24.451], [4.812, 4.5, 18.691], [6.838, 8.476, 13.789], [4.404, 7.065, 18.648], [6.467, 3.229, 18.382], [6.414, 4.26, 22.989], [8.16, 3.135, 22.695], [1.16, 6.926, 24.086], [3.282, 2.179, 17.462], [0.513, 1.703, 17.18], [8.161, 5.663, 22.506], [1.199, 5.744, 20.396], [8.406, 9.691, 18.892], [2.713, 1.644, 20.267], [1.159, 0.417, 22.506], [9.982, 6.924, 20.638], [6.42, 9.511, 22.984], [9.936, 8.228, 19.067], [9.797, 0.631, 12.399], [6.398, 7.037, 20.424], [6.36, 8.34, 18.392], [3.411, 8.274, 15.299], [5.249, 8.437, 15.977], [9.896, 9.674, 20.898], [9.919, 3.347, 18.565], [9.991, 4.431, 20.702], [3.449, 6.083, 15.532], [5.788, 0.289, 14.918], [0.409, 6.106, 15.65], [4.378, 9.73, 18.771], [2.862, 6.98, 20.61], [0.232, 4.383, 13.885], [9.232, 0.2, 16.952], [5.313, 7.486, 12.202], [9.972, 8.527, 17.034], [10.104, 9.943, 14.732], [4.424, 0.544, 12.813], [3.541, 4.441, 14.34], [9.322, 7.763, 15.039]]}, "structure_after_r2SCAN": {"cell_angstrom": [10.5, 10.5, 30.0], "elements": "O O Si O O O O Si O O O Si O O O Si O Si Si O O O O O O O Si O Si Si O O O Si O O Si O Si O Si O O O O Si O O Si O Si O O O O Si O O Si O O Si Si O O Si Si O Si Si O O O O Hf O O O O O O O O O Hf Hf O Hf Hf O O Hf O Hf O O O Hf O Hf Hf O O O O O O Hf Hf O O O Hf Hf O O Hf O Hf O O Hf O O O Hf O O O O Hf Hf O Hf O O O Hf O O O O Hf Hf O O La Sn O O La O O O O O O La La La O O O Sn La", "tags": "100010011000011001001011001001101010111110011001111100111000010011110011221211122212221211122112112121212221221112121211222212211112221121112121111111111111111111111", "positions_angstrom": [[6.426, 8.897, 10.176], [10.329, 9.98, 5.703], [3.38, 1.358, 6.406], [6.757, 5.049, 8.6], [0.606, 9.883, 10.293], [6.169, 8.656, 5.903], [4.841, 9.188, 8.085], [3.475, 0.448, 11.534], [4.104, 2.349, 14.561], [3.032, 5.545, 5.478], [8.821, 7.913, 5.779], [7.364, 7.682, 6.446], [7.902, 3.769, 6.631], [8.432, 7.082, 10.444], [7.701, 9.078, 16.028], [0.332, 0.782, 6.521], [10.494, 8.426, 7.811], [4.41, 2.039, 9.299], [10.331, 9.633, 8.9], [9.469, 2.91, 8.627], [9.389, 4.477, 10.951], [4.723, 3.605, 9.227], [5.141, 6.046, 10.398], [5.629, 0.906, 9.364], [10.488, 4.592, 6.923], [1.016, 7.548, 5.512], [10.256, 3.506, 9.933], [3.54, 8.05, 6.14], [9.413, 3.357, 7.066], [6.598, 4.345, 12.633], [3.265, -0.003, 15.108], [0.295, 0.471, 8.125], [0.392, 2.205, 10.676], [10.304, 8.426, 6.181], [9.093, 4.006, 15.272], [1.853, 0.997, 6.086], [0.552, 0.683, 11.294], [6.416, 3.818, 11.105], [6.473, 9.183, 15.0], [8.681, 1.444, 14.708], [10.03, 0.836, 13.944], [9.912, 2.078, 6.199], [6.963, 6.157, 6.143], [7.143, 3.224, 13.645], [0.893, 4.544, 9.391], [3.625, 4.202, 6.244], [1.872, 6.428, 7.643], [2.412, 4.477, 12.862], [7.815, 8.278, 9.536], [4.012, 9.691, 10.583], [5.752, 4.692, 9.859], [3.556, 1.786, 10.638], [3.558, 1.579, 8.013], [3.666, 2.724, 5.554], [3.5, 8.069, 13.343], [5.242, 9.828, 9.503], [1.962, 0.431, 12.058], [4.324, 0.111, 5.939], [2.386, 6.914, 6.16], [5.187, 4.408, 6.611], [7.48, 7.823, 8.046], [8.915, 5.968, 11.566], [4.714, 9.126, 6.484], [2.556, 3.998, 7.467], [9.981, 6.447, 12.639], [4.498, 0.786, 14.338], [7.948, 2.915, 15.067], [0.737, 1.89, 14.168], [6.7, 4.818, 6.988], [1.29, 4.928, 7.879], [2.533, 7.842, 16.855], [8.79, 9.553, 9.398], [6.589, 5.321, 24.343], [1.338, 8.075, 22.583], [3.469, 2.952, 19.019], [1.33, 5.348, 22.391], [8.476, 6.85, 18.591], [7.009, 2.752, 16.385], [10.259, 1.332, 20.003], [4.842, 8.077, 22.571], [4.841, 0.102, 22.386], [6.589, 0.071, 24.339], [7.556, 5.663, 12.438], [3.086, 5.323, 24.337], [10.091, 9.195, 22.88], [8.337, 1.358, 23.976], [7.992, 1.596, 18.814], [8.337, 6.607, 23.973], [1.302, 0.127, 20.334], [3.132, 4.163, 20.726], [1.796, 4.263, 18.449], [4.838, 1.36, 23.97], [4.837, 2.826, 22.58], [4.706, 0.171, 20.247], [3.071, 9.379, 20.766], [10.088, 7.76, 24.408], [6.587, 4.202, 20.707], [8.467, 0.244, 20.282], [6.586, 7.762, 24.395], [4.89, 5.612, 20.225], [4.838, 6.612, 23.964], [5.292, 1.866, 19.403], [6.586, 2.512, 24.404], [6.579, 9.862, 20.612], [1.334, 2.823, 22.58], [10.086, 5.318, 24.343], [8.344, 8.072, 22.583], [1.999, 5.748, 16.79], [10.084, 3.942, 22.873], [10.085, 2.51, 24.401], [1.297, 9.367, 18.823], [2.145, 3.841, 15.643], [8.257, 5.605, 20.234], [3.085, 3.943, 22.873], [5.292, 5.051, 13.288], [3.092, 7.762, 24.394], [3.028, 8.114, 18.984], [10.092, 0.07, 24.352], [2.167, 1.778, 15.85], [8.15, 4.332, 18.612], [3.086, 2.511, 24.4], [3.091, 9.194, 22.869], [8.344, 0.096, 22.395], [4.84, 5.347, 22.388], [1.287, 6.703, 18.563], [1.337, 1.358, 23.972], [3.093, 0.07, 24.337], [4.951, 4.279, 18.577], [6.868, 8.452, 13.626], [4.561, 6.837, 18.555], [6.649, 3.073, 18.396], [6.588, 3.943, 22.874], [8.335, 2.819, 22.58], [1.335, 6.609, 23.972], [3.383, 2.005, 17.319], [0.617, 1.548, 17.01], [8.336, 5.346, 22.391], [1.369, 5.491, 20.291], [8.566, 9.475, 18.783], [2.858, 1.374, 20.12], [1.334, 0.1, 22.391], [10.144, 6.658, 20.518], [6.595, 9.195, 22.869], [10.092, 8.002, 18.954], [9.821, 0.595, 12.34], [6.551, 6.76, 20.34], [6.509, 8.132, 18.315], [3.501, 8.202, 15.244], [5.354, 8.356, 15.862], [10.057, 9.388, 20.783], [10.1, 3.107, 18.534], [10.18, 4.154, 20.633], [3.62, 5.982, 15.481], [5.922, 0.227, 14.852], [0.61, 6.056, 15.494], [4.525, 9.511, 18.66], [3.019, 6.718, 20.516], [0.394, 4.357, 13.749], [9.33, 0.056, 16.873], [5.281, 7.457, 12.168], [10.106, 8.369, 16.917], [10.251, 9.915, 14.654], [4.514, 0.457, 12.748], [3.688, 4.362, 14.28], [9.491, 7.677, 14.905]]}, "run_times": ["melt and quench of 2 cells with the learned potential PET-MAD, 64 runs (165 atoms): 2,073 to 5,273 s each on 4 vCPUs (AMD EPYC, Intel Xeon).", "r²SCAN relaxation, 128 runs (165 atoms): 131 to 2,076 s each on 16 vCPUs (AMD EPYC, Intel Xeon).", "HSE06 single point, 4 runs (165 atoms): 405 to 463 s each on 16 vCPUs (AMD EPYC)."]}